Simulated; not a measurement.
{"formula": "Zr6ZnGa5", "space_group": "Immm", "property": "Bader charges", "method": {"name": "r²SCAN, with Bader's analysis of the density", "program": "our DFT code", "known_error": "In our tests on over 100 crystals, our DFT code's and VASP's mean charges of an element differed by 0.01 e in the median, and by about 0.3 e at most, in perchlorates, where our DFT code's match a calculation with all the electrons."}, "notes": ["A Bader charge is not an oxidation state: in a salt it's usually smaller, and in an alloy it also counts how the atoms share the space.", "Our own script averages the atoms' charges, and gives any maximum of the density on a bond between two like atoms of a non-metal or metalloid to those atoms.", "Electrons between the atoms, as in an electride, count as an atom's unless the density has a maximum there."], "structure": {"cell": {"a": 4.309, "b": 8.017, "c": 12.916}, "sites": [["Zr", "4g", 0, 0.2522, 0], ["Zr", "8l", 0, 0.249, 0.333], ["Zn", "2b", 0, 0.5, 0.5], ["Ga", "2c", 0.5, 0.5, 0], ["Ga", "4i", 0, 0, 0.1624], ["Ga", "4j", 0.5, 0, 0.332]], "relaxed_in": "r²SCAN", "starting_structure": "a calculated one from the Alexandria database"}, "values": {"mean_charges_e": {"Zr": 1.0, "Zn": -0.8, "Ga": -1.04}, "mean_basin_volumes_Å3": {"Zr": 16.5, "Zn": 18.9, "Ga": 21.0}}, "ground_state": {"method": "r²SCAN", "program": "our DFT code", "energy_above_hull_meV_per_atom": 125, "magnetic_order": "none"}, "run_times": {"this_property": ["Our DFT code, r²SCAN single point with Bader charges (12 atoms, 384 k-points): 63 s on 4 vCPUs (Intel Xeon)."]}}